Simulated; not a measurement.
{"formula": "Mg2ZnSi2", "space_group": "P-1", "property": "electric field gradients and quadrupole couplings", "method": {"name": "r²SCAN", "program": "dft", "known_error": "In our tests on 74 crystals, 83 quadrupole couplings of various elements lay typically 10% from the measured ones, and within 25% four times in five, though small ones can be far off."}, "notes": ["The gradients are for atoms at rest. Vzz is the tensor's principal value of largest size. A coupling is the size of eQVzz/h, for the isotope's tabulated quadrupole moment Q (Stone, IAEA, INDC(NDS)-0833, 2021). A site's number counts its element's sites in the structure's order."], "caution": "Some of these results are doubtful; see the notes after them.", "structure": {"cell": {"a": 4.227, "b": 5.501, "c": 8.215, "alpha": 87.37, "beta": 80.41, "gamma": 71.1}, "sites": [["Mg", "2i", 0.135, 0.2025, 0.088], ["Mg", "2i", 0.2961, 0.1689, 0.6962], ["Zn", "2i", 0.3827, 0.4279, 0.3728], ["Si", "2i", 0.0321, 0.8109, 0.578], ["Si", "2i", 0.3494, 0.6589, 0.1075]], "relaxed_in": "r²SCAN", "starting_structure": "a calculated one from the Alexandria database"}, "values": {"sites": {"Mg1": {"Vzz_1e21_V_per_m2": -1.0, "asymmetry": 0.42, "isotope": "25Mg", "quadrupole_coupling_size_MHz": 4.83, "highest_NQR_line_MHz": 1.4}, "Mg2": {"Vzz_1e21_V_per_m2": -1.34, "asymmetry": 0.58, "isotope": "25Mg", "quadrupole_coupling_size_MHz": 6.44, "highest_NQR_line_MHz": 1.83}, "Zn": {"Vzz_1e21_V_per_m2": 2.48, "asymmetry": 0.99, "isotope": "67Zn", "quadrupole_coupling_size_MHz": 7.32, "highest_NQR_line_MHz": 1.94}, "Si1": {"Vzz_1e21_V_per_m2": -1.55, "asymmetry": 0.43}, "Si2": {"Vzz_1e21_V_per_m2": 2.23, "asymmetry": 0.7}}}, "ground_state": {"method": "r²SCAN", "program": "dft", "energy_above_hull_meV_per_atom": 111, "magnetic_order": "none"}, "notes_on_the_results": {"notes": ["At Mg1, Mg2, Si1 and Si2, a coarser mesh of k-points may change the gradient by up to a quarter, or by 0.04 × 10²¹ V/m² where it is small.", "Where the asymmetry is near 1, Vzz's sign and axis say little."]}, "run_times": {"this_property": ["r²SCAN single point with electric field gradients, 2 runs (10 atoms): 29 s (1,152 k-points) and 1.7 min (2,394 k-points) on 16 vCPUs (Intel Xeon)."]}}